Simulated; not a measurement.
{"formula": "(NH4)2NaVF6", "space_group": "C2/m", "property": "lattice thermal conductivity", "of": {"temperature_K": 300}, "method": {"name": "harmonic phonons by finite displacements in r²SCAN+U", "program": "Our DFT code for the forces and phonopy 4.13 for the interpolation, with our own scripts for the force constants and sums", "known_error": "In our tests of r²SCAN, 11 of 136 crystals with a measured structure had an imaginary mode, and in 7 crystals whose lowest mode was at 20i to 73i cm⁻¹, VASP's lay within 9 cm⁻¹ of it."}, "notes": ["Wavevectors q are in the reciprocal axes of the conventional cell.", "The remaining notes are on the crystal's structure and ground state.", "In our tests on five chlorides and bromides, the gap in r²SCAN with a U was up to 1.5 eV too narrow. We have tested no fluoride, whose gap may be several eV too narrow.", "r²SCAN+U can choose the wrong magnetic order, or give one to a crystal that really has none.", "With a U, an order of the d orbitals can distort a crystal far more than it really does."], "caution": "Some of these results are doubtful; see the notes after them.", "structure": {"cell": {"a": 10.237, "b": 5.921, "c": 5.857, "beta": 123.2}, "sites": [["Na", "2a", 0, 0, 0], ["V", "2d", 0, 0.5, 0.5], ["N", "4i", 0.2529, 0, 0.7578], ["H", "4i", 0.1414, 0, 0.5912], ["H", "4i", 0.2541, 0, 0.9358], ["H", "8j", 0.191, 0.3604, 0.2495], ["F", "4i", 0.2665, 0, 0.2396], ["F", "8j", 0.0162, 0.268, 0.2862]], "relaxed_in": "r²SCAN+U (U = 1 eV on V)", "starting_structure": "a calculated one from the Materials Project"}, "values": {"conductivity_W_per_m_K": null}, "ground_state": {"method": "r²SCAN+U", "program": "our DFT code", "energy_above_hull_meV_per_atom": 0, "magnetic_order": "ferromagnetic", "kind_of_order_is_decided_in_this_method": false}, "notes_on_the_results": {"notes": ["No conductivity was calculated, since the Boltzmann equation needs every phonon to be real.", "There are imaginary modes at 6 of the 6 wavevectors that were calculated. The lowest calculated mode is 320i cm⁻¹ at the zone-boundary point q = (1, 0, 0). It has 96% of its kinetic energy on H. H moves furthest. So the crystal would distort at 0 K, unless zero-point motion prevents it. Heat can make such a structure stable, which harmonic phonons can't show.", "Its d or f orbitals are ordered, and how its modes split depends on which of their states the search found.", "The remaining notes are on the crystal's structure and ground state.", "The crystal's relaxation moved far from the starting structure.", "The crystal's relaxation began in space group Fm-3m with 18 atoms in the primitive cell, and didn't keep that symmetry.", "The magnetic order is undecided, since the lowest states are too close to rank with confidence.", "The gap depends on the order: in r²SCAN+U and on the same k-points, another state, with opposed spins and no net moment, has a gap that is 0.06 eV wider."]}, "run_times": {"this_property": ["Our DFT code, r²SCAN+U single point, 144 runs (spin-polarised): from 19 s (18 atoms, 192 k-points) to 2.4 min (36 atoms, 96 k-points) on 16 vCPUs, summing to 2.9 h.", "Our DFT code, PBEsol+U single point, 4 runs (18 atoms, spin-polarised): from 11 s (48 k-points, light settings) to 18 s (4×4×4 k-mesh) on 4 vCPUs (Intel Xeon), summing to 56 s.", "Our DFT code, PBEsol+U search for the lowest filling of the orbitals, 2 runs (18 atoms, 16 k-points, spin-polarised, light settings): 13 to 30 s each on 4 vCPUs (Intel Xeon).", "Our DFT code, PBEsol+U relaxation, 2 runs (18 atoms, spin-polarised): 10 s (294 k-points, 2 steps) and 21 s (4×4×4 k-mesh, 11 steps) on 16 vCPUs (Intel Xeon).", "Our DFT code, PBEsol+U single point with band energies, 2 runs (18 atoms, 294 k-points, spin-polarised): 8 s (bands at 18 k-points) and 12 s (bands at 136 k-points) on 16 vCPUs (Intel Xeon).", "Our DFT code, PBEsol+U DFPT permittivity and Born charges with their ground state (18 atoms, 105 k-points, further k-points of its own for the field's response, spin-polarised): 86 s on 16 vCPUs (Intel Xeon).", "phonopy, phonon spectrum and thermal properties from given force constants (18 atoms): 31 s on 4 vCPUs (Intel Xeon).", "phonopy, phonon density of states from given force constants (18 atoms): 14 s on 4 vCPUs (Intel Xeon).", "Together these used 47 vCPU-hours."]}}